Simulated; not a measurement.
{"formula": "BaTi(PO4)2", "space_group": "C2/m", "property": "large polarons", "method": {"name": "r²SCAN, by Fröhlich's model and Feynman's solution of it, from the band masses, the Born charges and the vibrations at Γ", "program": "dft", "known_error": "In our tests on six simple semiconductors and halides, the electrons' coupling lay within 20% of the value that follows from measurements in five (listed by Devreese, arXiv:cond-mat/0004497) and was half of it in CuCl (whose measured phonon we took from memory), and holes, edges of d or f bands and compounds of Pb, Bi or Po weren't tested."}, "notes": ["Masses are in electron masses, at the polar phonons' energy from each band edge, and α is the Fröhlich coupling. The model leaves out short-range forces, which can trap a carrier whatever its α.", "Here k is in the reciprocal vectors of the cell that is given.", "The remaining notes are on the crystal's structure and ground state.", "In a wide-gap oxide of Ti, V, Nb, Ta, Mo or W, the gap in r²SCAN is typically 0 to 15% below the measured edge of absorption, by our tests."], "caution": "Some of these results are doubtful; see the notes after them.", "values": {"electron_frohlich_coupling": null, "electron_polaron_binding_meV": null, "electron_polaron_mass_m_e": null, "hole_frohlich_coupling": null, "hole_polaron_binding_meV": null, "hole_polaron_mass_m_e": null, "mean_longitudinal_polar_phonon_meV": 66}, "structure": {"cell": {"a": 8.294, "b": 5.205, "c": 7.739, "beta": 94.32}, "sites": [["Ba", "2a", 0, 0, 0], ["Ti", "2c", 0, 0, 0.5], ["P", "4i", 0.3655, 0, 0.7081], ["O", "4i", 0.2233, 0, 0.5696], ["O", "4i", 0.3158, 0, 0.8922], ["O", "8j", 0.03, 0.2591, 0.3204]], "relaxed_in": "r²SCAN", "starting_structure": "a calculated one from the Materials Project"}, "ground_state": {"method": "r²SCAN", "program": "dft", "energy_above_hull_meV_per_atom": 0, "magnetic_order": "none"}, "notes_on_the_results": {"notes": ["ε∞ is 3.33 and ε₀ is 13.3, and 1/ε∞ − 1/ε₀, as a mean over directions, is 0.224. The longitudinal polar modes that screen most lie between 19 and 144 meV. One mean stands for them only roughly.", "Electrons, at Γ: the conductivity mass is 2.6, and α uses ⟨√m⟩² = 4.0. Summed over the polar modes, α is 6.83, and with a mean phonon of 66 meV the length √(ħ/2mω) is 3.8 Å. The polaron is bound by 519 meV, and its mass is 240. With the band's anisotropy, the coupling is taken to add to the polaron's mass as α = 9.63 would in a round band. By direction and band, the masses run from about 1.2 to 15 or more, so one mass stands for them only roughly. The polaron's binding and mass are unsure, since so strongly coupled a carrier may well trap itself and hop, which a large polaron's model doesn't describe. None of these numbers for the electrons counts as a value, since in r²SCAN another valley at the zone-boundary point k = (1, 0, 0), or a flat stretch of the band, lies within 0.05 eV of their edge, and the model leaves that out.", "Holes, at the zone-boundary point k = (0, 0, 0.5): the conductivity mass is 2.5, and α uses ⟨√m⟩² = 3.2. Summed over the polar modes, α is 6.12, and with a mean phonon of 66 meV the length √(ħ/2mω) is 4.3 Å. The polaron is bound by 451 meV, and its mass is 69. With the band's anisotropy, the coupling is taken to add to the polaron's mass as α = 7.82 would in a round band. By direction and band, the masses run from about 1.3 to 16 or more, so one mass stands for them only roughly. The polaron's binding and mass are unsure, since so strongly coupled a carrier may well trap itself and hop, which a large polaron's model doesn't describe. None of these numbers for the holes counts as a value, since in r²SCAN another valley at the zone-boundary point k = (1, 0, 0), or a flat stretch of the band, lies within 0.05 eV of their edge, and the model leaves that out."]}, "run_times": {"this_property": ["r²SCAN DFPT Γ-point phonons, permittivity and Born charges with their ground state (12 atoms, 63 k-points, further k-points of its own for the field's response): 21 s on 16 vCPUs (AMD EPYC).", "r²SCAN single point with band energies, 2 runs (12 atoms, 63 k-points, bands at 98 k-points): 8 to 10 s each on 16 vCPUs (AMD EPYC).", "r²SCAN single point with band energies, 2 runs (12 atoms, 63 k-points, bands at 5 k-points): 9 s each on 4 vCPUs (AMD EPYC).", "Together these used 12 vCPU-minutes."]}}